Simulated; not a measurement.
{"formula": "Tm2MgGe2", "space_group": "P4/mbm", "property": "relaxed structure and formation energy", "method": {"name": "r²SCAN", "program": "our DFT code", "known_error": "On compounds of trivalent lanthanides with 4f in the core in our tests, it missed measured volumes by 1.5% and five formation enthalpies by 0.1 eV per atom on average. Its competing phases and elements may have used one too. Put on one zero, their energies agreed within 0.13 meV per atom in nine of ten, but about one magnetic run in fifty ended in another state."}, "notes": ["A learned potential took the relaxation's first steps, and DFT finished it. No distortion of lower symmetry was looked for, except any that an order of spins or orbitals brings, so the crystal may be unstable against one.", "The hull is built from a list of measured and predicted phases of these elements, in the same method. Most of those were relaxed by a learned potential and then loosely by DFT, which in a few left the potential's cell as it was.", "The states at the Fermi level are averaged over about 0.1 eV.", "Our list of phases has no other structure of this formula, so none was compared.", "Tm is calculated as trivalent, with its 4f electrons held in the core, so their moment and levels are left out. Its PAW file is pslibrary's, regenerated with an added f projector that was set by agreement with VASP."], "structure": {"cell": {"a": 7.152, "c": 4.169}, "sites": [["Tm", "4g", 0.1774, 0.6774, 0], ["Mg", "2b", 0, 0, 0.5], ["Ge", "4h", 0.376, 0.876, 0.5]], "relaxed_in": "r²SCAN", "before_relaxation": {"source": "a calculated one from the Materials Project", "space_group": "P4/mbm", "cell": {"a": 7.153, "c": 4.163}, "sites": [["Tm", "4g", 0.1771, 0.6771, 0], ["Mg", "2b", 0, 0, 0.5], ["Ge", "4h", 0.3759, 0.8759, 0.5]]}}, "values": {"formation_energy_eV_per_atom": -0.843, "energy_above_hull_meV_per_atom": 0, "band_gap_eV": 0.0, "states_at_fermi_level_per_eV_per_atom": 0.24, "unenhanced_sommerfeld_coefficient_mJ_per_K2_per_mol_of_atoms": 0.57, "density_g_per_cm3": 7.9, "volume_Å3_per_atom": 21.32, "magnetic_order_without_4f_moments": "none", "dimensions_of_bonding": 3, "is_polar": false, "nearest_neighbours_Å": {"Ge–Ge": 2.51, "Mg–Ge": 2.83, "Tm–Ge": 2.9}, "neighbours": {"Tm": "6 Ge (2 at 2.90 and 4 at 3.02 Å), 4 Mg at 3.36 Å and 1 Tm at 3.59 Å", "Mg": "4 Ge at 2.83 Å and 8 Tm at 3.36 Å", "Ge": "1 Ge at 2.51 Å, 2 Mg at 2.83 Å and 6 Tm (2 at 2.90 and 4 at 3.02 Å)"}, "lowest_mixture_of_other_formulas": [{"formula": "Tm4MgGe4", "space_group": "Pnma", "share_of_atoms": 0.6, "formation_energy_eV_per_atom": -0.885, "structure_is_from": "the Materials Project"}, {"formula": "TmMgGe", "space_group": "I4/mmm", "share_of_atoms": 0.4, "formation_energy_eV_per_atom": -0.719, "structure_is_by_analogy": true}], "energy_above_that_mixture_meV_per_atom": -24}, "notes_on_the_results": {"notes": ["The formation energy is relative to hcp Tm (with weak ferromagnetic 5d moments in r²SCAN; another order or stacking of that metal may lie slightly lower), hcp Mg and diamond Ge.", "The relaxed crystal is itself among the listed phases, one from the Materials Project, and the Materials Project or the COD lists a sample in its space group.", "Formation energies here have false steps from one lanthanide to the next. The energy above the hull mostly cancels these steps. These calculations overstate the lanthanides' contraction. In our r²SCAN tests against measured cells, insulators' volumes were typically 2% too large with Pr or Nd and 1 to 2% too small with Dy to Tm, against 0.5% too large with Y, La or Lu.", "No lower state came from starting with parallel spins.", "Its electrons could fill whole bands, but these overlap the next by at least 0.90 eV.", "In r²SCAN the crystal came out without moments, but a metal with much Tm can have a lower state with weak 5d moments, as the element has. Its formation energy, and any height above the hull, would then be slightly too high."]}, "run_times": {"relaxation_and_ground_state": ["Our DFT code, r²SCAN single point, 5 runs (10 atoms): from 7 s (160 k-points, light settings) to 16 s (400 k-points) on 4 vCPUs (AMD EPYC), summing to 58 s.", "Our DFT code, r²SCAN relaxation (10 atoms, 180 k-points, 4 steps): 7 s on 16 vCPUs (AMD EPYC).", "Our DFT code, r²SCAN single point with band energies (10 atoms, 216 k-points, bands at 128 k-points): 10 s on 16 vCPUs (AMD EPYC).", "Together these used 8.4 vCPU-minutes."]}}